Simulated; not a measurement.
{"formula": "MgTiRhGa", "space_group": "F-43m", "property": "spin–orbit splittings at the band edges", "method": {"name": "r²SCAN with spin–orbit coupling", "program": "dft", "known_error": "In our tests on 11 semiconductors with no atom heavier than tellurium, r²SCAN's split-off energies were typically 5% under the measured ones (in Carrier and Wei, arXiv:cond-mat/0403409), while its gaps are usually too narrow, and its spin splittings have had only one test against measurement (Sakano et al., arXiv:1205.3005)."}, "notes": ["The bands, and so the gap, were made self-consistent with spin–orbit coupling, with no atom moved.", "The remaining notes are on the crystal's structure and ground state.", "In an intermetallic compound, boride, carbide or silicide of a transition metal, the gap in r²SCAN can be too wide as well as too narrow."], "values": {"r²SCAN_gap_without_the_coupling_eV": 0.9, "r²SCAN_gap_with_the_coupling_eV": 0.89, "valence_top_at": "L", "conduction_bottom_at": "X", "valence_spin_splitting_meV": 0, "valence_spin_splitting_coefficient_α_eV_Å": 0.06, "conduction_spin_splitting_meV": 0, "conduction_spin_splitting_coefficient_α_eV_Å": 0.06}, "structure": {"cell": {"a": 6.202}, "sites": [["Mg", "4a", 0, 0, 0], ["Ti", "4c", 0.25, 0.25, 0.25], ["Rh", "4b", 0.5, 0.5, 0.5], ["Ga", "4d", 0.75, 0.75, 0.75]], "relaxed_in": "r²SCAN", "starting_structure": "a calculated one from the Open Quantum Materials Database"}, "ground_state": {"method": "r²SCAN", "program": "dft", "energy_above_hull_meV_per_atom": 65, "magnetic_order": "none"}, "notes_on_the_results": {"notes": ["Without the coupling, neither edge is a threefold level that lies clear of the other bands, so no split-off energy is given.", "Spins at the valence edge: the band's two branches lie within 1 meV of each other. Near L they part by 2αk, with a linear coefficient α of 0.06 eV Å along [1 1 1] and next to nothing across it. The two branches carry next to no spin.", "Spins at the conduction edge: the band's two branches lie within 1 meV of each other. Near X they part by 2αk, with a linear coefficient α of 0.06 eV Å across [1 0 0] and next to nothing along it. The spins turn the opposite way to k as k goes round the point, in Dresselhaus's pattern. Their component along any one axis makes up at most 50% of their squared length, with each direction of k weighted by its splitting squared. The points that are equivalent to it, or nearly, have other axes, and over them all the share is 33%. Rashba's pattern makes up 0% of the spins' squared length, with the same weights."]}, "run_times": {"this_property": ["r²SCAN+SOC single point with band energies (4 atoms, 6×6×6 k-mesh, with a search for the band edges over many further k-points): 12 s on 4 vCPUs (AMD EPYC)."]}}